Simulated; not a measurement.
{"formula": "Ag6NiF8", "space_group": "R-3", "property": "band gap", "method": {"name": "HSE06, without phonons or spin–orbit coupling", "program": "dft", "known_error": "In our tests on 44 magnetic insulators of 3d metals, HSE06 missed the measured gap, mostly an edge of absorption, by 0.7 eV on average, and was usually too wide."}, "notes": ["The least direct gap is taken within one spin.", "HSE06's band edges were sought on its k-mesh, at points where the ground state's bands lie at or near their edges, and where its own levels pointed to a narrower gap. So a place that symmetry doesn't fix is usually taken from those bands, and is only rough.", "Coordinates of k are in the reciprocal axes of the conventional cell.", "The remaining notes are on the crystal's structure and ground state.", "r²SCAN+U can choose the wrong magnetic order, or give one to a crystal that really has none."], "caution": "The crystal's structure or ground state is in some doubt; see the notes after the results.", "values": {"band_gap_eV": 2.14, "gap_type": "indirect, but nearly direct", "valence_top_at": "near k = (0.08, 0.04, 0.57)", "conduction_bottom_at": "Γ", "least_direct_gap_eV": 2.15, "least_direct_gap_at": "Γ", "sizes_of_the_largest_moments_within_atomic_spheres_μB": {"Ni": 1.75}}, "structure": {"cell": {"a": 7.078, "c": 14.103}, "sites": [["Ag", "18f", 0.0057, 0.4199, 0.0926], ["Ni", "3a", 0, 0, 0], ["F", "6c", 0, 0, 0.3473], ["F", "18f", 0.0272, 0.2435, 0.918]], "relaxed_in": "r²SCAN+U (U = 2.4 eV on Ni)", "starting_structure": "a calculated one from the Alexandria database"}, "ground_state": {"method": "r²SCAN+U", "program": "dft", "energy_above_hull_meV_per_atom": 16, "band_gap_eV": 0.89, "magnetic_order": "ferromagnetic", "kind_of_order_is_decided_in_this_method": false}, "notes_on_the_results": {"notes": ["At their nearest, the two edges' k-points lie 0.28 Å⁻¹ apart.", "Both edges belong to the majority spin.", "The remaining notes are on the crystal's structure and ground state.", "The magnetic order is undecided, since the lowest states are too close to rank with confidence."]}, "run_times": {"this_property": ["HSE06 single point with band energies (15 atoms, 50 k-points, bands at 3 k-points, spin-polarised): 69 s on 16 vCPUs (AMD EPYC)."]}}